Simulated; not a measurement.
{"formula": "Lu2S3", "space_group": "R-3c", "property": "electronic permittivity and Born charges", "method": {"name": "HSE06 perturbation theory, with the ions held, on the structure from r²SCAN", "program": "dft", "known_error": "In our tests of HSE06 on 19 crystals without moments, the electronic permittivity was typically 2% from the measured one, and at worst 35% too low."}, "notes": ["The indices and the reflectance, at normal incidence, hold well below the gap and above the vibrations, and the polarisability is by Clausius and Mossotti's relation. A single permittivity is a mean over directions, and the single index and the reflectance follow from the mean electronic permittivity. The principal indices are listed lowest first, and the birefringence is their spread.", "Tensors have x along a and y in the plane of a and b, and a Born tensor is that of the atom at its site's listed position, with a row for each direction of the field.", "The structure's stability wasn't tested in HSE06.", "The remaining notes are on the crystal's structure and ground state.", "A real form can lie above another if it is made at high pressure or temperature. DFT can also misrank two forms, as r²SCAN puts rutile above anatase, and hcp Co above bcc.", "The gap in r²SCAN is typically 20 to 30% too narrow, by our tests."], "caution": "Some of these results are doubtful; see the notes after them.", "values": {"electronic_permittivity": 5.45, "refractive_index": 2.33, "principal_refractive_indices": [2.327, 2.337, 2.337], "birefringence": 0.01, "reflectance_below_the_gap": 0.16, "electronic_polarisability_Å3_per_formula_unit": 16.9, "electronic_permittivity_tensor": [[5.46, 0, 0], [0, 5.46, 0], [0, 0, 5.41]], "born_charges_e": [{"site": "Lu", "mean": 3.84, "tensor": [[3.88, 0.21, 0], [-0.21, 3.88, 0], [0, 0, 3.74]]}, {"site": "S", "mean": -2.56, "tensor": [[-2.81, 0, 0], [0, -2.36, 0.8], [0, 0.97, -2.49]]}]}, "structure": {"cell": {"a": 6.715, "c": 18.195}, "sites": [["Lu", "12c", 0, 0, 0.1512], ["S", "18e", 0.3045, 0, 0.25]], "relaxed_in": "r²SCAN", "starting_structure": "a calculated one from the Materials Project"}, "ground_state": {"method": "r²SCAN", "program": "dft", "energy_above_hull_meV_per_atom": 16, "magnetic_order": "none"}, "notes_on_the_results": {"notes": ["Those differ slightly, which adds to the error of any difference between the runs, and can by itself fail a check.", "The field's k-mesh was a little too coarse. So HSE06's response is corrected by two thirds of the change that r²SCAN shows from that mesh to a converged one, since HSE06's electronic permittivity changed by about that share in our tests. Uncorrected, the mean electronic permittivity is 5.29.", "The remaining notes are on the crystal's structure and ground state.", "The crystal lies 16 meV per atom above another structure of this formula, one built by analogy with a form of Sc₂S₃, in space group Fddd."]}, "run_times": {"this_property": ["HSE06 single point (10 atoms, 16 k-points): 8 s on 16 vCPUs (AMD EPYC).", "HSE06 DFPT permittivity and Born charges with their ground state (10 atoms, 16 k-points): 3.0 min on 16 vCPUs (AMD EPYC).", "r²SCAN DFPT permittivity and Born charges with their ground state (10 atoms, 16 k-points): 73 s on 4 vCPUs (AMD EPYC).", "r²SCAN DFPT permittivity and Born charges with their ground state (10 atoms, 50 k-points, further k-points of its own for the field's response): 37 s on 4 vCPUs (Intel Xeon 6975P-C).", "Together these used 58 vCPU-minutes."]}}